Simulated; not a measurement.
{"series": "Capture at the levels of Ca_Al–Zr_Al in wurtzite AlN", "what_changes": "the charge", "about": "These values are gathered from the members' own records, and the series may have further members that aren't given here. A pair of members is compared in the methods that have both. The methods disagree on it if two put it in opposite orders, each by more than any stated margin, and it's otherwise too close to tell if one is within that margin. Signs are counted likewise. A percentage is null where the mean size is within the margin. Agreement between methods doesn't show that they're right.", "quantities": [{"quantity": "the level above the valence band, in eV", "methods_and_checks": ["DFT, in supercells of 120 to 224 sites, with the screened hybrid HSE06, r²SCAN with 1/ε∞ of exact exchange (DD-r²SCAN), the middle-range hybrid HISS and plain r²SCAN. Each has its own band edges and its own curves, along the line between the two charges' minima. A small v is a vacancy. HSE06's levels passed their lab check, missing 55 measured ones, mostly in Si, Ge and GaN, by 0.13 eV on average (10% of the gap), while HISS's and r²SCAN's failed it. HSE06's differences within a host missed by 0.14 eV, nearly their own mean size, its only three in oxides were about 0.4 eV too shallow, and no gate oxide or silicon nitride was checked."], "members": [{"member": "(+2/+1)", "note": "Its own record has further notes. It's outside the gap in r²SCAN.", "HSE06": 0.16, "DD-r²SCAN": 0.69, "HISS": 0.6, "r²SCAN": -0.32}, {"member": "(0/-1)", "HSE06": 5.08, "DD-r²SCAN": 5.59, "HISS": 5.58, "r²SCAN": 4.52}], "agreement": {"margin": 0.03, "all methods": {"on_each_member's_sign": {"agree": 1, "disagree": 1}, "on_each_pair's_order": {"agree": 1, "disagree": 0}}, "DD-r²SCAN against HSE06": {"on_each_member's_sign": {"agree": 2, "disagree": 0}, "on_each_pair's_order": {"agree": 1, "disagree": 0}, "mean_difference": 0.52, "mean_absolute_difference_as_percent_of_the_mean_size": 19.8, "mean_absolute_difference_in_changes_between_members_as_percent_of_their_mean_size": 0.4}, "HISS against HSE06": {"on_each_member's_sign": {"agree": 2, "disagree": 0}, "on_each_pair's_order": {"agree": 1, "disagree": 0}, "mean_difference": 0.47, "mean_absolute_difference_as_percent_of_the_mean_size": 17.9, "mean_absolute_difference_in_changes_between_members_as_percent_of_their_mean_size": 1.2}, "r²SCAN against HSE06": {"on_each_member's_sign": {"agree": 1, "disagree": 1}, "on_each_pair's_order": {"agree": 1, "disagree": 0}, "mean_difference": -0.52, "mean_absolute_difference_as_percent_of_the_mean_size": 19.8, "mean_absolute_difference_in_changes_between_members_as_percent_of_their_mean_size": 1.6}}}, {"quantity": "the mean of the two charges' relaxation energies, in eV", "methods_and_checks": ["DFT, in supercells of 120 to 224 sites, with the screened hybrid HSE06, r²SCAN with 1/ε∞ of exact exchange (DD-r²SCAN), the middle-range hybrid HISS and plain r²SCAN. Each has its own band edges and its own curves, along the line between the two charges' minima. A small v is a vacancy. These missed their lab check: 20 in HSE06, mostly in GaN, were too large by 0.17 eV on average (53% of their mean), as an offset and not a factor, though changes within a host were good to 28%."], "members": [{"member": "(+2/+1)", "note": "Its own record has further notes. r²SCAN's rests on an extended curve.", "HSE06": 0.69, "DD-r²SCAN": 0.84, "HISS": 0.91, "r²SCAN": 0.47}, {"member": "(0/-1)", "HSE06": 0.76, "DD-r²SCAN": 0.81, "HISS": 0.83, "r²SCAN": 0.74}], "agreement": {"margin": 0.03, "all methods": {"on_each_member's_sign": {"agree": 2, "disagree": 0}, "on_each_pair's_order": {"agree": 0, "disagree": 1}}, "DD-r²SCAN against HSE06": {"on_each_member's_sign": {"agree": 2, "disagree": 0}, "on_each_pair's_order": {"agree": 0, "disagree": 0, "too_close_to_tell": 1}, "mean_difference": 0.1, "mean_absolute_difference_as_percent_of_the_mean_size": 13.8, "mean_absolute_difference_in_changes_between_members_as_percent_of_their_mean_size": 142.9}, "HISS against HSE06": {"on_each_member's_sign": {"agree": 2, "disagree": 0}, "on_each_pair's_order": {"agree": 0, "disagree": 1}, "mean_difference": 0.145, "mean_absolute_difference_as_percent_of_the_mean_size": 20.0, "mean_absolute_difference_in_changes_between_members_as_percent_of_their_mean_size": 214.3}, "r²SCAN against HSE06": {"on_each_member's_sign": {"agree": 2, "disagree": 0}, "on_each_pair's_order": {"agree": 1, "disagree": 0}, "mean_difference": -0.12, "mean_absolute_difference_as_percent_of_the_mean_size": 16.6, "mean_absolute_difference_in_changes_between_members_as_percent_of_their_mean_size": 285.7}}}]}